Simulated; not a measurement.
{"formula": "Ti3BTe", "space_group": "P2_1/m", "property": "electric field gradients and quadrupole couplings", "method": {"name": "r²SCAN", "program": "dft", "known_error": "In our tests on 74 crystals, 83 quadrupole couplings of various elements lay typically 10% from the measured ones, and within 25% four times in five, though small ones can be far off."}, "notes": ["The gradients are for atoms at rest. Vzz is the tensor's principal value of largest size. A coupling is the size of eQVzz/h, for the isotope's tabulated quadrupole moment Q (Stone, IAEA, INDC(NDS)-0833, 2021). A site's number counts its element's sites in the structure's order.", "Spin–orbit coupling is left out, which can move the gradients at and beside Te. In our tests it moved some heavy elements' by next to nothing, and Bi's in Bi₂Se₃ by over half."], "caution": "Some of these results are doubtful; see the notes after them.", "values": {"sites": {"Ti1": {"Vzz_1e21_V_per_m2": 1.62, "asymmetry": 0.0, "isotope": "49Ti", "quadrupole_coupling_size_MHz": 9.67, "highest_NQR_line_MHz": 2.07}, "Ti2": {"Vzz_1e21_V_per_m2": 4.26, "asymmetry": 0.6, "isotope": "49Ti", "quadrupole_coupling_size_MHz": 25.5, "highest_NQR_line_MHz": 5.25}, "Ti3": {"Vzz_1e21_V_per_m2": -0.98, "asymmetry": 0.08, "isotope": "49Ti", "quadrupole_coupling_size_MHz": 5.83, "highest_NQR_line_MHz": 1.25}, "B": {"Vzz_1e21_V_per_m2": 0.52, "asymmetry": 0.24, "Vzz_axis": "along b", "isotope": "11B", "quadrupole_coupling_size_MHz": 0.508, "highest_NQR_line_MHz": 0.256}, "Te": {"Vzz_1e21_V_per_m2": 10.5, "asymmetry": 0.74}}}, "structure": {"cell": {"a": 7.003, "b": 3.342, "c": 7.144, "beta": 113.67}, "sites": [["Ti", "2e", 0.017, 0.25, 0.2232], ["Ti", "2e", 0.3266, 0.25, 0.9113], ["Ti", "2e", 0.6938, 0.25, 0.4154], ["B", "2e", 0.0576, 0.25, 0.5654], ["Te", "2e", 0.6656, 0.25, 0.7887]], "relaxed_in": "r²SCAN", "starting_structure": "a calculated one from the Alexandria database"}, "ground_state": {"method": "r²SCAN", "program": "dft", "energy_above_hull_meV_per_atom": 87, "magnetic_order": "none"}, "notes_on_the_results": {"notes": ["By Löwdin's projections, B's p orbital along the axis of Vzz holds 0.82 electrons, and the two across it 0.99 each on average. These counts move charge from anions to cations, so they compare only between sites with like neighbours, and to about 0.03 electron. In our tests an imbalance of under 0.2 electron followed the gradient poorly.", "At Ti1, Ti2, Ti3 and Te, a coarser mesh of k-points may change the gradient by up to a quarter, or by 0.04 × 10²¹ V/m² where it is small."]}, "run_times": {"this_property": ["r²SCAN single point with electric field gradients, 2 runs (10 atoms): 23 s (1,260 k-points) and 27 s (2,592 k-points) on 16 vCPUs.", "r²SCAN single point (10 atoms, 616 k-points): 11 s on 16 vCPUs (AMD EPYC).", "Together these used 16 vCPU-minutes."]}}